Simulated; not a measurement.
{"formula": "GeSiO4", "space_group": "P3_121", "property": "phonon spectrum", "method": {"name": "harmonic phonons by finite displacements in r²SCAN", "program": "The DFT code for the forces and phonopy 4.13 for the interpolation, with our own scripts for the force constants and sums", "known_error": "In our tests of r²SCAN on insulators without moments, the highest optical frequency at Γ, without any longitudinal shift, was typically 1.3% from the measured one (91 crystals) and the entropy at 298 K 1.2% (62), with nine in ten within about 6 and 4%, but one soft polar mode was 30% too low."}, "notes": ["The force constants are from frozen waves at 8 distinct wavevectors, on a superlattice that is at least 17 Å across.", "The LO–TO splitting is from Born charges and ε∞ found by perturbation theory with r²SCAN.", "The optical frequencies at Γ are without the shift of the longitudinal modes.", "The sums over the modes are given whether or not the crystal survives to each temperature, and leave out anharmonicity and thermal expansion.", "An instability between the calculated wavevectors could be missed, as could a weak one to a uniform strain.", "The Debye temperature is that of a Debye spectrum with the same mean frequency, and can lie far from the usual one, which rests on the sound waves.", "The dispersion's lines are in the reciprocal axes of the conventional cell, and run from Γ up to the wave that doubles the primitive cell. A point with * is interpolated, which is least sure for the lowest branches, and can make a real mode imaginary. At ζ = 0 the longitudinal modes have their shift for that direction.", "The remaining notes are on the crystal's structure and ground state.", "The gap in r²SCAN is typically 20 to 30% too narrow, by our tests."], "values": {"has_imaginary_modes": false, "highest_frequency_cm-1": 1127, "optical_frequencies_at_gamma_cm-1": [55, 116, 116, 128, 128, 141, 152, 152, 170, 205, 223, 223, 247, 247, 262, 279, 285, 285, 355, 377, 378, 378, 388, 388, 418, 418, 428, 448, 476, 476, 607, 607, 623, 652, 665, 667, 667, 678, 678, 971, 976, 976, 989, 989, 991, 993, 1033, 1037, 1037, 1121, 1121], "highest_longitudinal_frequency_at_gamma_cm-1": 1127, "frequencies_at_zone_boundary_cm-1": {"A": [42, 42, 59, 69, 80, 80, 127, 127, 137, 141, 182, 182, 205, 205, 228, 240, 265, 265, 286, 286, 294, 365, 365, 377, 383, 383, 392, 414, 432, 432, 463, 463, 486, 590, 632, 632, 663, 663, 669, 670, 670, 681, 972, 972, 980, 987, 992, 992, 1034, 1034, 1037, 1120, 1125, 1125], "M": [64, 73, 74, 107, 113, 124, 131, 142, 144, 167, 193, 195, 213, 218, 241, 243, 249, 255, 274, 290, 292, 342, 359, 360, 368, 375, 380, 394, 406, 414, 471, 473, 510, 595, 617, 633, 647, 673, 675, 677, 686, 709, 975, 983, 985, 988, 992, 996, 1027, 1034, 1037, 1088, 1102, 1118], "L": [78, 83, 88, 98, 98, 110, 120, 135, 170, 173, 198, 206, 206, 217, 220, 230, 257, 263, 278, 286, 294, 347, 352, 362, 372, 374, 376, 396, 410, 410, 471, 473, 511, 593, 622, 629, 651, 658, 676, 687, 692, 704, 976, 981, 987, 989, 992, 994, 1027, 1033, 1038, 1088, 1103, 1118]}, "dispersion_cm-1": {"(ζ, 0, 0)": {"ζ = 0": [0, 0, 0, 55, 116, 116, 127, 128, 141, 152, 153, 170, 205, 223, 229, 247, 247, 262, 279, 285, 298, 355, 377, 378, 388, 388, 403, 418, 428, 435, 448, 476, 478, 607, 610, 623, 652, 665, 667, 669, 678, 688, 971, 976, 988, 989, 991, 993, 1033, 1034, 1037, 1109, 1121, 1125], "ζ = 1/4*": [51, 70, 76, 85, 93, 119, 129, 141, 146, 155, 185, 187, 195, 219, 226, 233, 241, 266, 279, 283, 303, 352, 368, 373, 381, 382, 387, 405, 409, 420, 467, 475, 494, 598, 619, 633, 642, 659, 672, 681, 689, 695, 975, 977, 988, 989, 991, 994, 1031, 1033, 1037, 1099, 1107, 1122], "ζ = 1/2": [64, 73, 74, 107, 113, 124, 131, 142, 144, 167, 193, 195, 213, 218, 241, 243, 249, 255, 274, 290, 292, 342, 359, 360, 368, 375, 380, 394, 406, 414, 471, 473, 510, 595, 617, 633, 647, 673, 675, 677, 686, 709, 975, 983, 985, 988, 992, 996, 1027, 1034, 1037, 1088, 1102, 1118]}, "(ζ, ζ, 0)": {"ζ = 0": [0, 0, 0, 55, 116, 116, 127, 128, 141, 152, 153, 170, 205, 223, 229, 247, 247, 262, 279, 285, 298, 355, 377, 378, 388, 388, 403, 418, 428, 435, 448, 476, 478, 607, 610, 623, 652, 665, 667, 669, 678, 688, 971, 976, 988, 989, 991, 993, 1033, 1034, 1037, 1109, 1121, 1125], "ζ = 1/3": [76, 86, 86, 95, 117, 117, 152, 152, 169, 169, 170, 179, 209, 230, 230, 244, 244, 245, 274, 300, 300, 352, 352, 355, 365, 365, 365, 406, 406, 409, 483, 495, 495, 593, 593, 655, 662, 662, 670, 687, 696, 696, 976, 983, 983, 988, 994, 994, 1026, 1035, 1035, 1095, 1107, 1107], "ζ = 1/2": [64, 73, 74, 107, 113, 124, 131, 142, 144, 167, 193, 195, 213, 218, 241, 243, 249, 255, 274, 290, 292, 342, 359, 360, 368, 375, 380, 394, 406, 414, 471, 473, 510, 595, 617, 633, 647, 673, 675, 677, 686, 709, 975, 983, 985, 988, 992, 996, 1027, 1034, 1037, 1088, 1102, 1118]}, "(0, 0, ζ)": {"ζ = 0": [0, 0, 0, 55, 116, 116, 127, 127, 141, 152, 152, 170, 205, 223, 223, 247, 247, 279, 285, 285, 290, 360, 377, 378, 378, 388, 388, 418, 418, 448, 451, 476, 476, 607, 607, 642, 662, 665, 667, 667, 678, 678, 971, 976, 976, 989, 989, 993, 1033, 1037, 1037, 1121, 1121, 1127], "ζ = 1/4*": [24, 30, 42, 52, 97, 108, 125, 132, 134, 146, 168, 179, 202, 217, 226, 242, 254, 274, 283, 289, 291, 361, 372, 378, 379, 387, 391, 415, 424, 441, 457, 470, 483, 595, 620, 640, 662, 664, 667, 668, 674, 680, 971, 974, 978, 987, 991, 993, 1033, 1035, 1037, 1120, 1123, 1126], "ζ = 1/2": [42, 42, 59, 69, 80, 80, 127, 127, 137, 141, 182, 182, 205, 205, 228, 240, 265, 265, 286, 286, 294, 365, 365, 377, 383, 383, 392, 414, 432, 432, 463, 463, 486, 590, 632, 632, 663, 663, 669, 670, 670, 681, 972, 972, 980, 987, 992, 992, 1034, 1034, 1037, 1120, 1125, 1125]}}, "density_of_states": {"bin_width_cm-1": 100, "percent_of_modes": [8, 15, 15, 13, 9, 3, 14, 1, 0, 11, 7, 4]}, "mean_frequency_cm-1": 497, "mean_frequency_by_element_cm-1": {"Ge": 307, "Si": 595, "O": 521}, "debye_temperature_of_the_mean_frequency_K": 954, "widest_gap_cm-1": 262, "branch_groups": [{"branches": 21, "range_cm-1": [0, 306], "kinetic_energy_percent": {"O": 62, "Ge": 29}}, {"branches": 12, "range_cm-1": [342, 511], "kinetic_energy_percent": {"O": 77, "Si": 12, "Ge": 11}}, {"branches": 9, "range_cm-1": [584, 709], "kinetic_energy_percent": {"O": 47, "Si": 37, "Ge": 16}}, {"branches": 6, "range_cm-1": [971, 996], "kinetic_energy_percent": {"O": 75, "Si": 24}}, {"branches": 3, "range_cm-1": [1026, 1038], "kinetic_energy_percent": {"O": 94}}, {"branches": 3, "range_cm-1": [1088, 1127], "kinetic_energy_percent": {"O": 74, "Si": 25}}], "zero_point_energy_meV_per_atom": 92.5, "vibrational_free_energy_meV_per_atom": {"50 K": 92, "100 K": 91, "200 K": 83, "298 K": 70, "600 K": -3, "1000 K": -151}, "vibrational_entropy_J_per_K_mol_atoms": {"50 K": 1.2, "100 K": 4.1, "200 K": 10.5, "298 K": 16.2, "600 K": 29.4, "1000 K": 41.0}, "isochoric_heat_capacity_J_per_K_mol_atoms": {"50 K": 2.5, "100 K": 6.4, "200 K": 12.2, "298 K": 16.0, "600 K": 21.5, "1000 K": 23.5}, "isochoric_specific_heat_at_298_K_J_per_g_K": 0.583, "mean_on_site_force_constant_N_per_m": {"Ge": 638, "Si": 748, "O": 366}, "rms_displacement_along_one_axis_at_298_K_Å": {"Ge": 0.078, "Si": 0.079, "O": 0.106}, "rms_displacement_along_one_axis_at_0_K_Å": {"Ge": 0.037, "Si": 0.043, "O": 0.06}, "rms_displacement_by_axis_at_298_K_Å": {"Ge": {"c": 0.074, "perpendicular to c": 0.08}, "Si": {"c": 0.075, "perpendicular to c": 0.081}, "O": {"c": 0.102, "perpendicular to c": 0.108}}}, "structure": {"cell": {"a": 4.95, "c": 11.063}, "sites": [["Ge", "3a", 0.4577, 0, "1/3"], ["Si", "3b", 0.4588, 0, "5/6"], ["O", "6c", 0.1063, 0.7015, 0.2791], ["O", "6c", 0.1254, 0.7195, 0.7867]], "relaxed_in": "r²SCAN", "starting_structure": "an ordered model of a disordered alloy, made by putting other elements into a structure from the Materials Project or the Crystallography Open Database and relaxing it with the learned potential PET-OMat"}, "ground_state": {"method": "r²SCAN", "program": "dft", "energy_above_hull_meV_per_atom": 41, "magnetic_order": "none"}, "notes_on_the_results": {"notes": ["The zone's boundary is listed only where a wave doubles the cell. The softest mode there has 43% of its kinetic energy on Ge, 41% on O and 16% on Si, and moves the atoms mostly perpendicular to c."]}, "run_times": {"this_property": ["r²SCAN single point, 21 runs (18 atoms, 72 k-points): 12 to 37 s each on 4 vCPUs, summing to 6.4 min.", "r²SCAN single point, 148 runs: from 11 s (36 atoms, 36 k-points) to 63 s (108 atoms, 12 k-points) on 16 vCPUs (AMD EPYC), summing to 71 min.", "r²SCAN DFPT permittivity and Born charges with their ground state (18 atoms, 50 k-points, further k-points of its own for the field's response): 11 s on 16 vCPUs (AMD EPYC).", "phonopy, phonon spectrum and thermal properties from given force constants (18 atoms): 5 s on 4 vCPUs (AMD EPYC).", "phonopy, phonon density of states from given force constants (18 atoms): 4 s on 4 vCPUs (AMD EPYC).", "phonopy, phonon dispersion from given force constants (18 atoms): 3 s on 4 vCPUs (AMD EPYC).", "Together these used 19 vCPU-hours."]}}